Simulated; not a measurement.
{"formula": "TmAgTe2", "space_group": "P-3m1", "property": "electric field gradients and quadrupole couplings", "method": {"name": "r²SCAN+rVV10", "program": "our DFT code", "known_error": "In our tests on 74 crystals, 83 quadrupole couplings of various elements lay typically 10% from the measured ones, and within 25% four times in five, though small ones can be far off."}, "notes": ["The gradients are for atoms at rest. Vzz is the tensor's principal value of largest size.", "Spin–orbit coupling is left out, which can move the gradients at and beside Te. In our tests it moved some heavy elements' by next to nothing, and Bi's in Bi₂Se₃ by over half.", "The remaining notes are on the crystal's structure and ground state.", "Tm is calculated as trivalent, with its 4f electrons held in the core, so their moment and levels are left out. Its PAW file is pslibrary's, regenerated with an added f projector that was set by agreement with VASP.", "Tm's empty 4f level may really lie below the conduction band, and narrow the gap.", "r²SCAN+rVV10 puts Cu's and Ag's filled d levels too high, so such a compound's gap is typically 0.6 to 1.1 eV too narrow, and can close.", "With spin–orbit coupling a gap in r²SCAN+rVV10 is usually too narrow, so it needn't be nearer the real one than the gap without.", "The ground state's values with spin–orbit coupling are our DFT code's without it, plus the changes that VASP finds in r²SCAN, since our DFT code can't add it with our PAW files that hold 4f electrons in the core."], "caution": "The crystal's structure or ground state is in some doubt; see the notes after the results.", "structure": {"cell": {"a": 4.289, "c": 6.942}, "sites": [["Ag", "1a", 0, 0, 0], ["Tm", "1b", 0, 0, 0.5], ["Te", "2d", "1/3", "2/3", 0.2472]], "relaxed_in": "r²SCAN+rVV10", "starting_structure": "a calculated one from the Materials Project"}, "values": {"sites": {"Ag": {"Vzz_1e21_V_per_m2": 0.06, "asymmetry": 0.0, "Vzz_axis": "along c"}, "Tm": {"Vzz_1e21_V_per_m2": null}, "Te": {"Vzz_1e21_V_per_m2": -0.4, "asymmetry": 0.0}}}, "ground_state": {"method": "r²SCAN+rVV10", "program": "our DFT code", "energy_above_hull_meV_per_atom": 5, "magnetic_order_without_4f_moments": "none"}, "notes_on_the_results": {"notes": ["In 10²¹ V/m², Vzz comes out as −2.03 (asymmetry 0.00) at Tm. That isn't given as a value, since the 4f electrons are frozen as a round shell, which leaves out their own gradient.", "By Löwdin's projections, Ag's d orbitals hold 9.91 electrons, and dxy + dx²−y² − (dxz + dyz)/2 − dz² is +0.02, with z along the axis of Vzz. These counts move charge from anions to cations, so they compare only between sites with like neighbours, and to about 0.03 electron. A positive imbalance makes Vzz more positive, but uneven p orbitals, which aren't counted, often outweigh it.", "The remaining notes are on the crystal's structure and ground state.", "The ground state's band edges weren't searched for again with spin–orbit coupling, so its gap with that may be too wide."]}, "run_times": {"this_property": ["Our DFT code, r²SCAN+rVV10 single point with electric field gradients (4 atoms, 450 k-points): 7 s on 4 vCPUs (AMD EPYC).", "Our DFT code, r²SCAN+rVV10 single point (4 atoms, 450 k-points): 14 s on 4 vCPUs (AMD EPYC).", "Together these used 84 vCPU-seconds."]}}